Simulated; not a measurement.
{"material": "amorphous SiO₂/largely crystalline HfO₂ with an oxide layer of 75% Lu and 25% Al", "family": "dipole layers between amorphous silica and largely crystalline hafnia", "design": {"dopant": "Al", "codopant": "Lu", "share": 75}, "added_cations_1e14_per_cm2": {"Al": 1.81, "Lu": 5.44}, "method": "Learned potentials made this structure. NEP89 quenched the two films, and PET-MAD relaxed them, and then, with every mass set to 25 u, melted the middle of the stack at 5000 K, held it at 3200 K for 4.5 ps, cooled it to 1400 K in 9 ps and then to 100 K, and relaxed it. r²SCAN at 500 eV (PAW, Γ point, dipole correction) then relaxed it for up to 12 steps, towards 0.12 eV/Å. Atoms tagged 0 stayed where the potentials put them, and those tagged 2 moved as one body. The undoped stacks' and crystalline oxides' values were calculated beforehand in the DFT code, with the same PAW files. A threshold shift is the vacuum step of a blank, which is the same stack with a layer of HfO₂, less this stack's.", "check_against_measurements": "This method missed its check: for six elements, differences between mean shifts were 0.32 V off, where 0.25 was allowed and predicting no change gives 0.44. That supports a large change's direction, and not its size. The other quantities are unchecked. Measured with Al alone, in other stacks: +40 mV for each 10¹⁴/cm² (Suarez-Segovia et al., IEEE Electron Device Letters), and +0.12 V for 0.56 nm of its oxide (Zheng et al., IEEE Transactions on Electron Devices, 2022). No measured shift was compared for Lu.", "limits": "There is no silicon channel, gate metal or fixed charge, and the layer was put at the interface by hand. The potentials have no explicit long-range electrostatics. PET-MAD's energies favour large dipoles more than r²SCAN's do, so it probably exaggerates differences between layers. The slab's free faces can set its gap. The melt's height is fixed by an assumed volume for each oxide, which the added thickness mostly repeats.", "note": "This is one small glass. Its step scatters from glass to glass by 0.6 to 1.2 V, depending on the layer, so only the mean of many is a prediction. A state's shares are as the DFT code divides it among the atoms, and another division would give other shares.", "zero_of_the_shifts": "The blank only adds HfO₂ to HfO₂, which should shift nothing, yet its vacuum step lies 0.26 ± 0.05 V from that of the stack with no layer, for an unknown cause. So the zero of these shifts is unsure by about that much, and those from the blank were mostly more negative than the measured ones. This layer's mean shift is negative from the blank and positive from the stack with no layer, so the calculation doesn't show which way it moves a threshold.", "threshold_shift_of_all_cells_V": {"mean": -0.116, "standard_error": 0.075, "cells": 128, "mean_from_the_stack_with_no_layer": 0.149}, "r2SCAN": {"vacuum_step_hafnia_less_silica_eV": -1.361, "slab_gap_eV": 4.524, "highest_filled_state_shares": {"Si": 0.0, "O": 0.93, "Hf": 0.04, "Al": 0.0, "Lu": 0.03}, "lowest_empty_state_shares": {"Si": 0.0, "O": 0.39, "Hf": 0.61, "Al": 0.0, "Lu": 0.0}, "threshold_shift_V": -0.504, "largest_force_left_eV_per_angstrom": 0.069, "dopants": {"Al": {"effective_coordination_number": 4.48, "oxygen_bond_angstrom": 1.8, "share_of_its_oxygens_on_Si": 0.33, "share_of_its_oxygens_on_Hf": 0.67}, "Lu": {"effective_coordination_number": 5.1, "oxygen_bond_angstrom": 2.196, "share_of_its_oxygens_on_Si": 0.53, "share_of_its_oxygens_on_Hf": 0.6}}, "Si_O_Si_bridges": 39, "oxygens_on_one_Si": 18, "O_O_bonds": 0}, "structure_from_the_learned_potentials": {"cell_angstrom": [10.5, 10.5, 29.0], "elements": "Si O O O O Si O Si O O O O O O O O Si O O O O Si Si O Si Si Si Si O O O O O O O O O Si O O O Si Si O O O Si O Si Si Si Si O O Si O O O O O O O Si Si O O Si Si O Si O O O O O O O Hf O O O O O O Hf Hf Hf Hf Hf Hf Hf O O Hf Hf Hf Hf Hf Hf Hf Hf Hf Hf O O O O O Hf O O O Hf O O Hf O O O O O O O O O O O O O Hf O O Hf O O O O O Hf O O O O O O O O O Al O Lu Lu O Lu Lu O Lu Al O O O Lu O O", "tags": "00000110011001011111111110001000100000011011111001110100100101001111111022111212111212111222212111111221221221112122111222122212221122221112211211111111111111111111", "positions_angstrom": [[9.438, 1.567, 7.375], [3.667, 6.087, 7.534], [10.252, 8.343, 5.755], [7.912, 2.169, 7.528], [0.241, 3.894, 8.656], [2.411, 9.848, 13.387], [8.661, 7.029, 14.129], [0.986, 3.529, 7.283], [6.335, 0.138, 7.289], [4.685, 6.491, 12.79], [3.913, 2.133, 10.759], [3.45, 8.221, 9.058], [4.907, 9.695, 5.398], [1.322, 2.074, 10.697], [9.073, 8.654, 8.254], [10.088, 5.707, 17.644], [1.081, 4.539, 12.436], [6.14, 3.626, 10.839], [0.548, 5.111, 10.976], [6.4, 8.293, 13.016], [3.765, 8.944, 13.265], [7.89, 8.382, 13.84], [5.882, 1.541, 13.582], [6.022, 1.206, 11.954], [10.021, 4.863, 9.726], [6.342, 1.71, 7.645], [2.511, 9.424, 8.468], [1.383, 8.343, 5.958], [1.183, 9.13, 12.568], [2.467, 2.821, 7.405], [5.47, 8.047, 7.338], [5.261, 2.635, 6.829], [4.805, 0.792, 14.504], [9.355, 0.16, 6.594], [1.267, 4.969, 6.609], [10.402, 2.577, 6.519], [9.43, 6.233, 8.995], [3.481, 10.419, 5.809], [10.253, 1.352, 8.769], [1.713, 10.233, 9.617], [5.298, 6.417, 9.457], [2.72, 5.62, 6.288], [10.225, 4.338, 16.785], [8.724, 4.028, 10.283], [5.961, 1.66, 9.23], [7.368, 1.237, 14.225], [2.609, 2.129, 11.682], [7.583, 8.795, 6.009], [6.082, 9.27, 6.474], [5.52, 2.128, 10.693], [4.901, 7.877, 13.687], [9.059, 7.728, 9.557], [2.229, 6.995, 5.524], [10.118, 0.288, 11.261], [9.071, 9.065, 6.665], [2.196, 9.582, 5.239], [2.563, 0.854, 12.706], [1.453, 8.596, 7.564], [3.56, 4.339, 5.621], [7.698, 7.956, 10.311], [3.37, 10.364, 7.45], [10.197, 8.189, 10.667], [4.518, 7.212, 8.347], [3.714, 2.834, 6.308], [7.945, 3.178, 12.716], [7.432, 5.506, 12.133], [10.233, 9.221, 11.886], [7.581, 4.064, 11.426], [2.43, 3.574, 12.38], [0.593, 0.831, 10.007], [1.502, 5.758, 13.394], [3.457, 1.497, 5.378], [0.312, 9.898, 21.734], [3.817, 2.124, 21.942], [6.974, 5.707, 17.792], [1.901, 9.93, 14.898], [3.91, 1.002, 17.97], [7.315, 0.652, 23.323], [7.37, 3.276, 18.288], [7.311, 9.898, 21.736], [2.198, 0.669, 19.901], [9.092, 3.556, 20.167], [0.419, 3.461, 17.982], [5.563, 7.059, 23.754], [5.59, 2.232, 18.448], [3.815, 0.65, 23.322], [7.953, 0.234, 16.04], [7.103, 9.862, 19.516], [5.075, 4.98, 14.13], [2.064, 8.489, 22.219], [9.064, 3.242, 22.238], [9.062, 4.616, 23.708], [2.065, 1.802, 23.758], [0.618, 0.228, 16.18], [5.564, 8.489, 22.218], [2.396, 7.377, 18.129], [0.584, 9.822, 19.626], [3.913, 10.041, 19.548], [7.492, 4.728, 19.635], [2.054, 2.075, 18.435], [3.606, 4.737, 19.629], [7.313, 5.908, 23.333], [3.813, 5.909, 23.332], [5.541, 8.726, 20.104], [9.063, 7.058, 23.754], [5.562, 9.863, 23.686], [8.999, 6.139, 19.814], [2.062, 4.616, 23.707], [5.565, 3.241, 22.239], [5.525, 3.748, 20.029], [3.46, 4.507, 15.133], [2.238, 8.653, 20.088], [0.313, 5.908, 23.332], [1.862, 5.912, 19.478], [3.812, 4.649, 21.753], [0.314, 0.652, 23.322], [7.313, 9.117, 15.149], [0.429, 0.701, 18.175], [0.616, 8.392, 18.19], [0.313, 4.65, 21.752], [5.563, 4.617, 23.707], [7.314, 4.651, 21.752], [4.224, 6.244, 18.53], [0.314, 2.127, 21.943], [9.066, 9.861, 23.687], [2.062, 7.058, 23.752], [3.855, 8.769, 17.924], [3.814, 7.372, 21.937], [0.313, 7.372, 21.935], [9.064, 8.488, 22.219], [9.076, 9.138, 19.891], [5.614, 0.778, 19.901], [2.066, 3.241, 22.238], [9.065, 1.801, 23.76], [7.313, 7.372, 21.936], [7.316, 2.126, 21.944], [1.941, 3.437, 20.099], [5.731, 2.945, 16.481], [0.135, 4.824, 19.618], [5.567, 1.801, 23.761], [2.065, 9.864, 23.687], [1.911, 1.815, 16.367], [9.726, 1.18, 15.145], [3.809, 9.897, 21.734], [2.2, 6.738, 16.308], [10.37, 3.606, 13.031], [5.26, 3.083, 13.615], [9.448, 9.592, 16.626], [7.069, 4.185, 16.715], [8.779, 3.922, 16.131], [5.541, 7.382, 17.306], [9.283, 1.668, 13.134], [7.042, 0.643, 17.784], [6.204, 6.92, 11.165], [9.098, 7.59, 18.102], [3.675, 3.421, 18.146], [3.871, 2.313, 15.657], [1.968, 5.527, 15.094], [7.169, 8.494, 18.038], [8.966, 9.34, 12.947], [6.769, 5.015, 15.094], [8.763, 4.945, 14.088], [5.014, 7.258, 15.164], [0.558, 4.564, 15.459]]}, "structure_after_r2SCAN": {"cell_angstrom": [10.5, 10.5, 29.0], "elements": "Si O O O O Si O Si O O O O O O O O Si O O O O Si Si O Si Si Si Si O O O O O O O O O Si O O O Si Si O O O Si O Si Si Si Si O O Si O O O O O O O Si Si O O Si Si O Si O O O O O O O Hf O O O O O O Hf Hf Hf Hf Hf Hf Hf O O Hf Hf Hf Hf Hf Hf Hf Hf Hf Hf O O O O O Hf O O O Hf O O Hf O O O O O O O O O O O O O Hf O O Hf O O O O O Hf O O O O O O O O O Al O Lu Lu O Lu Lu O Lu Al O O O Lu O O", "tags": "00000110011001011111111110001000100000011011111001110100100101001111111022111212111212111222212111111221221221112122111222122212221122221112211211111111111111111111", "positions_angstrom": [[9.438, 1.567, 7.375], [3.667, 6.087, 7.534], [10.252, 8.343, 5.755], [7.912, 2.169, 7.528], [0.241, 3.894, 8.656], [2.377, 9.98, 13.409], [8.664, 7.218, 13.989], [0.986, 3.529, 7.283], [6.335, 0.138, 7.289], [4.68, 6.612, 12.769], [3.94, 2.16, 10.724], [3.45, 8.221, 9.058], [4.907, 9.695, 5.398], [1.355, 2.137, 10.648], [9.073, 8.654, 8.254], [10.16, 6.196, 17.509], [1.177, 4.663, 12.381], [6.174, 3.653, 10.807], [0.592, 5.18, 10.924], [6.366, 8.466, 12.971], [3.72, 9.065, 13.253], [7.852, 8.562, 13.788], [5.939, 1.657, 13.545], [6.046, 1.257, 11.94], [10.042, 4.881, 9.715], [6.342, 1.71, 7.645], [2.511, 9.424, 8.468], [1.383, 8.343, 5.958], [1.127, 9.242, 12.642], [2.467, 2.821, 7.405], [5.47, 8.047, 7.338], [5.261, 2.635, 6.829], [4.908, 0.914, 14.527], [9.355, 0.16, 6.594], [1.267, 4.969, 6.609], [10.402, 2.577, 6.519], [9.43, 6.233, 8.995], [3.481, 10.419, 5.809], [10.253, 1.352, 8.769], [1.737, 10.257, 9.615], [5.32, 6.42, 9.442], [2.72, 5.62, 6.288], [10.298, 4.804, 16.688], [8.758, 4.041, 10.274], [5.979, 1.65, 9.226], [7.435, 1.359, 14.159], [2.635, 2.21, 11.639], [7.583, 8.795, 6.009], [6.082, 9.27, 6.474], [5.544, 2.161, 10.672], [4.879, 8.015, 13.644], [9.083, 7.74, 9.565], [2.229, 6.995, 5.524], [10.153, 0.362, 11.238], [9.071, 9.065, 6.665], [2.196, 9.582, 5.239], [2.552, 0.962, 12.69], [1.453, 8.596, 7.564], [3.56, 4.339, 5.621], [7.721, 8.008, 10.309], [3.37, 10.364, 7.45], [10.199, 8.243, 10.691], [4.518, 7.212, 8.347], [3.714, 2.834, 6.308], [8.02, 3.292, 12.704], [7.439, 5.584, 12.054], [10.209, 9.313, 11.888], [7.602, 4.119, 11.397], [2.5, 3.67, 12.303], [0.631, 0.874, 9.992], [1.655, 5.927, 13.247], [3.457, 1.497, 5.378], [0.436, 10.464, 21.621], [3.94, 2.69, 21.829], [7.072, 6.124, 17.644], [1.924, 10.164, 14.927], [4.055, 1.459, 17.797], [7.439, 1.218, 23.21], [7.464, 3.717, 18.228], [7.435, 10.464, 21.623], [2.33, 1.185, 19.743], [9.216, 4.075, 20.046], [0.554, 3.982, 17.88], [5.687, 7.625, 23.641], [5.68, 2.726, 18.386], [3.938, 1.217, 23.208], [7.966, 0.447, 15.973], [7.23, 10.352, 19.414], [5.134, 5.1, 14.089], [2.187, 9.056, 22.105], [9.188, 3.809, 22.125], [9.186, 5.183, 23.594], [2.189, 2.368, 23.645], [0.671, 0.442, 16.271], [5.688, 9.055, 22.105], [2.552, 7.854, 17.9], [0.718, 10.359, 19.532], [4.037, 10.511, 19.393], [7.611, 5.229, 19.516], [2.105, 2.581, 18.315], [3.706, 5.252, 19.512], [7.437, 6.475, 23.22], [3.937, 6.475, 23.219], [5.655, 9.234, 19.996], [9.187, 7.624, 23.64], [5.686, 10.429, 23.572], [9.116, 6.647, 19.708], [2.185, 5.183, 23.594], [5.689, 3.807, 22.126], [5.634, 4.292, 19.93], [3.501, 4.694, 15.086], [2.358, 9.169, 19.961], [0.437, 6.474, 23.218], [1.961, 6.457, 19.285], [3.936, 5.215, 21.64], [0.438, 1.218, 23.208], [7.31, 9.252, 15.146], [0.372, 1.252, 18.164], [0.899, 9.13, 17.867], [0.436, 5.216, 21.639], [5.687, 5.183, 23.594], [7.438, 5.217, 21.639], [4.342, 6.718, 18.376], [0.438, 2.693, 21.83], [9.19, 10.428, 23.573], [2.186, 7.624, 23.639], [4.026, 9.23, 17.765], [3.938, 7.938, 21.824], [0.436, 7.938, 21.822], [9.188, 9.054, 22.106], [9.237, 9.612, 19.781], [5.712, 1.267, 19.798], [2.189, 3.807, 22.125], [9.188, 2.367, 23.647], [7.437, 7.938, 21.822], [7.44, 2.693, 21.831], [2.033, 3.991, 19.999], [5.803, 3.342, 16.398], [0.254, 5.351, 19.514], [5.69, 2.367, 23.648], [2.189, 10.43, 23.574], [1.948, 2.093, 16.32], [9.769, 1.355, 15.151], [3.933, 10.463, 21.62], [2.308, 7.066, 16.151], [10.475, 3.75, 13.023], [5.325, 3.198, 13.563], [9.457, 9.816, 16.547], [7.16, 4.563, 16.625], [8.871, 4.297, 16.086], [5.717, 7.81, 17.149], [9.393, 1.8, 13.121], [7.163, 1.079, 17.701], [6.192, 7.012, 11.146], [9.263, 8.118, 17.991], [3.767, 3.866, 18.1], [3.965, 2.451, 15.659], [2.082, 5.804, 14.968], [7.308, 8.946, 17.975], [8.918, 9.526, 12.905], [6.858, 5.252, 14.962], [8.846, 5.141, 13.985], [5.037, 7.422, 15.116], [0.583, 4.994, 15.332]]}, "run_times": ["melt and quench of 2 cells with the learned potential PET-MAD, 64 runs (164 atoms): 2,341 to 5,345 s each on 4 vCPUs (AMD EPYC, Intel Xeon).", "r²SCAN relaxation, 128 runs (164 atoms): 129 to 1,800 s each on 16 vCPUs (AMD EPYC, Intel Xeon).", "HSE06 single point, 4 runs (164 atoms): 453 to 1,175 s each on 16 vCPUs (AMD EPYC, Intel Xeon)."]}